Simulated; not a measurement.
{"formula": "Mn3Sn", "space_group": "P6_3/mmc", "property": "relaxed structure and ground state", "method": {"name": "revPBE", "program": "dft", "in_general": "The crystal is relaxed with density functional theory in a plane-wave PAW code, using revPBE, a GGA functional, with spin. DFT starts from a learned potential's guess (PET-MAD or PET-OMat) where that lies near the starting structure, and from the starting structure too where the guess goes far. A few collinear magnetic orders are tried wherever a moment survives, and the relaxation keeps the starting symmetry unless such an order lowers it. All this is at 0 K, for perfectly ordered crystals, without zero-point energy, spin–orbit coupling, a Hubbard U or long-range dispersion forces.", "caveats": ["Real crystals have a little extra Mn on the Sn sites. This is the ideal Mn₃Sn."]}, "caution": "Some of these results are doubtful; see the notes after them.", "structure": {"cell": {"a": 5.598, "c": 4.484}, "sites": [["Mn", "6h", 0.8441, 0.6882, 0.25], ["Sn", "2c", "1/3", "2/3", 0.25]], "relaxed_in": "revPBE", "starting_structure": "a measured one from the Crystallography Open Database", "before_relaxation": {"space_group": "P6_3/mmc", "cell": {"a": 5.67, "c": 4.53}, "sites": [["Mn", "6h", 0.833, 0.666, 0.25], ["Sn", "2c", "1/3", "2/3", 0.25]]}}, "values": {"volume_Å3_per_atom": 15.21, "density_g_per_cm3": 7.74, "formation_energy_eV_per_atom": 0.086, "band_gap_eV": 0.0, "magnetic_order": "ferrimagnetic", "net_spin_moment_μB_per_formula_unit": 2.28, "largest_atomic_spin_moment_μB": 3.15}, "measured": ["Measured at an unlisted temperature: a = 5.670 Å and c = 4.530 Å (Transactions of the Metallurgical Society of AIME 242, 1661, 1968; COD 1522909). The relaxed volume is 3.5% smaller. In the measured cell, the relaxed fractional coordinates put every atom within 0.11 Å of its measured place."], "notes_on_the_results": {"notes": ["Relaxed Mn₃Sn: space group P6_3/mmc, 8 atoms in the primitive cell, 15.21 Å³ per atom, 7.74 g/cm³", "Neighbours: Mn has 8 Mn (2 at 2.62, 4 at 2.70 and 2 at 2.98 Å) and 4 Sn (2 at 2.80 and 2 at 2.83 Å) [anticuboctahedron]. Sn has 12 Mn (6 at 2.80 and 6 at 2.83 Å) [anticuboctahedron]. The shortest Sn–Sn distance is 3.93 Å.", "DFT ends in this structure both from the starting structure and from a learned potential's guess.", "Formation energy: 0.086 eV per atom, from α-Mn (space group I-43m, taken as ferrimagnetic, unlike the real metal) and grey Sn (space group Fd-3m).", "Magnetism: ferrimagnetic, with a net moment of 2.28 μB per formula unit (μ₀M = 0.437 T). Spins are opposed in 2/3 of the Mn–Mn pairs at 2.62 Å and in 2/3 at 2.70 Å. The moments within atomic spheres, whose radii are about 0.4 of each atom's shortest bond and so grow with it, are Mn 2.70 and −3.15; Sn −0.04 μB.", "This is the lowest state found from 28 collinear starts. On one structure close to the final one, rougher runs with fewer k-points give the states these energies in meV per Mn, by the share of Mn–Mn pairs that are opposed: this order (2/3 at 2.62 Å, 2/3 at 2.70 Å, 2/3 at 2.98 Å and none at 3.76 Å), −117; none at 2.62 Å, all at 2.70 Å, 2/3 at 2.98 Å and all at 3.76 Å, −116; 2/3 at 2.62 Å, 2/3 at 2.70 Å, 2/3 at 2.98 Å and 1/3 at 3.76 Å, −78; none at 2.62 Å, all at 2.70 Å, none at 2.98 Å and all at 3.76 Å, −56; parallel, 0. With each relaxed and with the full k-points, this state lies 90 meV per Mn below parallel spins. The list leaves out further states, from −52 up.", "By our own fit to the orders' energies, the couplings compete. So a non-collinear order, which this search leaves out, is likely to be lower.", "This order strains the crystal by up to 0.5% and shifts atoms by up to 0.07 Å, which is averaged out in the structure above.", "Band gap (revPBE): none, so it is a metal. The density of states at the Fermi level, averaged over about 0.1 eV, is 0.83 per eV per atom. Its spin polarisation is 37%, in favour of the minority spin."], "on_the_method": {"caveats": ["Its ground state is ferrimagnetic by opposed spins, unequal in size or number, on sites that are all alike in the starting structure."]}}, "run_times": {"this_calculation": ["revPBE single point, 52 runs: from 8 s (8 atoms, 392 k-points, light settings) to 3.2 min (8 atoms, 392 k-points, spin-polarised, light settings) on 4 vCPUs (Intel Xeon), summing to 61 min.", "revPBE single point, 5 runs (spin-polarised): from 14 s (8 atoms, 1,100 k-points) to 72 s (16 atoms, 600 k-points) on 16 vCPUs, summing to 3.4 min.", "revPBE relaxation, 5 runs (8 atoms, spin-polarised): from 51 s (392 k-points, 4 steps) to 4.5 min (392 k-points, 9 steps) on 4 vCPUs (Intel Xeon), summing to 11 min.", "revPBE relaxation, 6 runs (spin-polarised): from 91 s (8 atoms, 392 k-points, 6 steps) to 3.3 min (16 atoms, 180 k-points, 8 steps) on 16 vCPUs (Intel Xeon), summing to 15 min.", "revPBE single point with band energies (8 atoms, 1,200 k-points, bands at 311 k-points, spin-polarised): 70 s on 16 vCPUs (Intel Xeon).", "Together these used 10 vCPU-hours."]}}